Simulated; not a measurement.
{"formula": "HfZrMnRh", "space_group": "F-43m", "property": "Bader charges", "method": {"name": "r²SCAN, with Bader's analysis of the density", "program": "our DFT code", "known_error": "In our tests on over 100 crystals, our DFT code's and VASP's mean charges of an element differed by 0.01 e in the median, and by about 0.3 e at most, in perchlorates, where our DFT code's match a calculation with all the electrons."}, "notes": ["A Bader charge is not an oxidation state: in a salt it's usually smaller, and in an alloy it also counts how the atoms share the space.", "Our own script averages the atoms' charges, and gives any maximum of the density on a bond between two like atoms of a non-metal or metalloid to those atoms.", "Electrons between the atoms, as in an electride, count as an atom's unless the density has a maximum there.", "The values leave out spin–orbit coupling."], "structure": {"cell": {"a": 6.428}, "sites": [["Hf", "4a", 0, 0, 0], ["Zr", "4b", 0.5, 0.5, 0.5], ["Mn", "4c", 0.25, 0.25, 0.25], ["Rh", "4d", 0.75, 0.75, 0.75]], "relaxed_in": "r²SCAN", "starting_structure": "a calculated one from the Alexandria database"}, "values": {"mean_charges_e": {"Hf": 1.39, "Zr": 1.45, "Mn": -0.88, "Rh": -1.96}, "mean_basin_volumes_Å3": {"Hf": 13.9, "Zr": 13.4, "Mn": 16.8, "Rh": 22.3}}, "ground_state": {"method": "r²SCAN", "program": "our DFT code", "energy_above_hull_meV_per_atom": 113, "magnetic_order": "none"}, "run_times": {"this_property": ["Our DFT code, r²SCAN single point with Bader charges (4 atoms, 15×15×15 k-mesh): 29 s on 4 vCPUs (Intel Xeon)."]}}